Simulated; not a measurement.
{"formula": "GeSi", "space_group": "P2_1", "property": "Bader charges", "method": {"name": "r²SCAN, with Bader's analysis of the density", "program": "our DFT code", "known_error": "In our tests on over 100 crystals, our DFT code's and VASP's mean charges of an element differed by 0.01 e in the median, and by about 0.3 e at most, in perchlorates, where our DFT code's match a calculation with all the electrons."}, "notes": ["Sites are numbered by element in the order of the structure's list, and are given only where an element's atoms differ by 0.05 e or more.", "A Bader charge is not an oxidation state: in a salt it's usually smaller, and in an alloy it also counts how the atoms share the space.", "Our own script averages the atoms' charges, and gives any maximum of the density on a bond between two like atoms of a non-metal or metalloid to those atoms."], "structure": {"cell": {"a": 11.099, "b": 5.55, "c": 11.099, "beta": 90}, "sites": [["Ge", "2a", 0.0009, 0, 0.3764], ["Ge", "2a", 0.123, 0.2595, 0.9978], ["Ge", "2a", 0.1269, 0.7593, 0.7498], ["Ge", "2a", 0.247, 0.0003, 0.1262], ["Ge", "2a", 0.249, 0.5078, 0.3783], ["Ge", "2a", 0.3731, 0.7491, 0.9979], ["Ge", "2a", 0.3768, 0.2493, 0.2538], ["Ge", "2a", 0.4971, 0.0082, 0.8716], ["Si", "2a", 0.0008, 0.5077, 0.1264], ["Si", "2a", 0.1231, 0.7494, 0.2501], ["Si", "2a", 0.1268, 0.2496, 0.5016], ["Si", "2a", 0.2507, 0.5009, 0.8715], ["Si", "2a", 0.2526, 0.008, 0.6234], ["Si", "2a", 0.373, 0.2592, 0.7459], ["Si", "2a", 0.3769, 0.759, 0.5017], ["Si", "2a", 0.4972, 0.5012, 0.6216]], "relaxed_in": "r²SCAN", "starting_structure": "a calculated one from the Alexandria database"}, "values": {"mean_charges_e": {"Ge": -0.18, "Si": 0.18}, "charges_of_unlike_sites_e": {"Ge1": -0.27, "Ge2": -0.27, "Ge3": -0.26, "Ge4": -0.09, "Ge5": -0.27, "Ge6": -0.1, "Ge7": -0.09, "Ge8": -0.09, "Si1": 0.27, "Si2": 0.27, "Si3": 0.26, "Si4": 0.27, "Si5": 0.1, "Si6": 0.1, "Si7": 0.08, "Si8": 0.09}, "mean_basin_volumes_Å3": {"Ge": 22.8, "Si": 19.9}}, "ground_state": {"method": "r²SCAN", "program": "our DFT code", "energy_above_hull_meV_per_atom": 8, "magnetic_order": "none"}, "notes_on_the_results": {"notes": ["The remaining notes are on the crystal's structure and ground state.", "At its size, the gap in r²SCAN is typically 20 to 40% too narrow, by our tests, and can be under half the real one."]}, "run_times": {"this_property": ["Our DFT code, r²SCAN single point with Bader charges (32 atoms, 72 k-points): 37 s on 16 vCPUs (AMD EPYC)."]}}